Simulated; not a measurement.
{"material": "amorphous As₂₈Sb₈Te₄₀Se₂₄", "nominal_atomic_percent": {"As": 28.0, "Sb": 8.0, "Se": 24.0, "Te": 40.0}, "how_its_cells_were_made": "A learned potential (a NEP) cooled 6 melts of about 100 atoms (starting temperature 1200 K) at 0.7 K/ps, under 0.3 GPa, and another, PET-MAD, annealed them. VASP, in r²SCAN+rVV10 without spin, then relaxed each glass's atoms and volume at 0 K. The melts were cooled under a load, which was chosen to bring six trial glasses near their measured densities. So fast a quench leaves more disorder than a real glass has, and the composition may really crystallise or unmix.", "cell": "Number 2 of 6. One cell's values scatter about the glass's.", "atoms_in_the_cell": {"As": 28, "Sb": 8, "Se": 24, "Te": 40}, "structure": {"method": "A learned potential's quench, last relaxed in r²SCAN+rVV10 by our DFT code.", "cubic_cell_side_angstrom": 14.669, "positions_angstrom": {"As": [[6.62, 12.64, 6.84], [3.99, 13.2, 9.09], [12.94, 13.34, 9.65], [4.11, 2.25, 1.74], [6.42, 4.88, 9.31], [5.56, 11.96, 1.01], [6.94, 0.58, 14.2], [12.75, 3.31, 7.83], [12.88, 5.58, 10.99], [1.41, 9.22, 13.3], [11.24, 9.52, 3.26], [4.79, 3.2, 8.46], [13.73, 9.79, 3.57], [4.79, 14.36, 7.01], [11.94, 1.78, 3.56], [10.03, 0.38, 2.68], [1.38, 1.01, 10.06], [5.55, 11.8, 4.74], [4.42, 10.46, 14.03], [6.39, 1.14, 4.69], [3.81, 14.31, 13.85], [13.18, 12.07, 4.51], [9.6, 0.03, 6.18], [1.54, 11.04, 0.46], [14.37, 3.81, 11.94], [10.6, 1.16, 13.95], [1.02, 0.87, 3.86], [9.63, 9.87, 10.74]], "Sb": [[12.26, 7.1, 14.51], [4.01, 8.03, 5.74], [8.65, 5.91, 11.63], [6.66, 5.35, 5.14], [2.41, 6.02, 7.15], [10.64, 10.67, 7.17], [3.3, 3.45, 12.55], [10.32, 7.22, 8.47]], "Se": [[7.26, 12.82, 14.21], [11.71, 9.8, 9.45], [4.74, 3.74, 6.14], [8.23, 8.71, 9.14], [13.16, 11.45, 6.86], [8.66, 2.03, 5.14], [4.33, 4.16, 0.37], [5.75, 11.57, 8.89], [6.26, 7.29, 6.82], [6.23, 2.71, 2.83], [13.34, 5.55, 8.62], [7.03, 3.63, 11.21], [0.18, 2.95, 6.62], [1.66, 3.34, 10.02], [7.08, 10.0, 4.29], [8.68, 0.74, 12.57], [10.56, 8.26, 6.11], [1.37, 5.21, 12.96], [9.13, 5.09, 14.07], [10.75, 11.75, 4.08], [5.28, 0.85, 12.4], [10.13, 8.2, 12.4], [10.83, 13.88, 0.71], [13.92, 8.66, 12.75]], "Te": [[14.39, 8.76, 5.9], [8.87, 7.14, 2.89], [12.2, 0.34, 5.75], [4.45, 6.46, 10.34], [12.59, 4.03, 14.1], [9.27, 2.4, 1.2], [6.96, 9.83, 1.68], [5.68, 6.99, 12.83], [13.86, 13.43, 13.29], [11.21, 12.94, 11.62], [9.02, 4.78, 7.51], [13.51, 0.93, 10.96], [2.48, 9.7, 2.52], [1.11, 7.78, 9.03], [2.79, 13.91, 2.87], [9.07, 13.0, 9.7], [11.31, 5.92, 2.52], [2.35, 3.08, 3.62], [3.49, 12.2, 12.28], [11.46, 9.95, 0.67], [10.8, 4.01, 11.11], [1.94, 11.66, 8.23], [7.25, 5.8, 1.0], [1.78, 1.29, 13.66], [7.17, 13.55, 3.59], [6.56, 9.6, 12.75], [13.82, 0.97, 1.89], [4.54, 6.37, 3.47], [10.07, 0.72, 8.68], [3.43, 9.3, 9.13], [1.76, 11.79, 4.4], [0.9, 0.6, 7.45], [14.58, 6.94, 1.65], [6.41, 1.12, 8.51], [2.38, 7.39, 0.37], [13.75, 11.72, 0.99], [14.4, 4.0, 1.59], [11.27, 4.31, 5.88], [0.41, 12.16, 10.75], [0.49, 6.14, 5.09]]}}, "density": {"method": "The volume that VASP's r²SCAN+rVV10 gave after the learned potential's quench.", "known_error": "It was about 4% under the measured density in 32 chalcogenide glasses and films.", "g_per_cm3": 5.3}, "thermal_conductivity": {"method": "Calculated by the harmonic theory of Allen and Feldman, in r²SCAN+rVV10 without spin, by our plane-wave PAW DFT code. That relaxed the cell's atoms again at its volume, to 0.003 eV/Å, and found its force constants by perturbation theory, at 300 eV and Γ. They were interpolated to 4×4×4 wavevectors, with the long-ranged forces of the Born charges. A mode's diffusivity sums its couplings to the others by the heat flux, and we gave that sum's delta function a Gaussian's standard deviation of 0.31 meV, which is four spacings of the lower half of the modes. The modes have Bose–Einstein statistics, and the structure is frozen at every temperature. Anharmonicity, the long free paths of sound waves, any electrons' heat and a film's interfaces are left out.", "known_error": "It usually reads low, and it failed its check on changes. For about 35 chalcogenide glasses and films at room temperature, it gave a median of about 0.75 of the measured value, and 0.6 to 1.15 for eight in ten. Most bulk selenides read about 0.7, as did Ge₂Sb₂Te₅, the best-measured film, while one laboratory's films and two Te-rich glasses mostly read high. It followed the changes among bulk Ge–Ga–Se glasses, but among like tellurides it did worse than assuming none. Other temperatures are unchecked, and many such glasses soften or crystallise below 600 K.", "at_300_k_w_per_m_k": 0.135, "along_x_y_and_z_at_300_k_w_per_m_k": [0.13, 0.137, 0.139], "by_temperature_w_per_m_k": {"100 K": 0.127, "150 K": 0.132, "200 K": 0.134, "250 K": 0.135, "300 K": 0.135, "400 K": 0.136, "500 K": 0.136, "600 K": 0.136}}, "dielectric_response": {"method": "Perturbation theory in r²SCAN+rVV10 by our DFT code, on one shifted k-point, with the ions' part from the harmonic modes at Γ. One soft mode can dominate that part in a cell.", "known_error": "These weren't checked against measurements, and defect levels in a quenched cell's gap can inflate them. In 99 chalcogenide cells the electronic constant was a median 6% above that of a method in VASP, and the static one 9%. In this cell, the program warned that the k-points may be too few for this response.", "electronic_dielectric_constant": 14.3, "static_dielectric_constant": 25.0, "mean_born_charges_e": {"As": 1.21, "Sb": 3.13, "Se": -1.68, "Te": -0.47}}, "run_times": ["r²SCAN+rVV10 relaxation, perturbation theory with a field and Allen–Feldman sums in our DFT code (100 atoms): 1,118 s on 16 vCPUs (AMD EPYC)."]}